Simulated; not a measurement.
{"formula": "LaPdScSe3", "space_group": "P2_1/m", "property": "Seebeck coefficient against doping and temperature", "of": {"carriers": "electrons"}, "method": {"name": "Boltzmann equation at a constant relaxation time, on r²SCAN's bands with spin–orbit coupling", "program": "The DFT code and BoltzTraP2 26.3.1", "known_error": "In our tests on six undoped semimetals at 300 K, it had the wrong sign in four, and missed the measured coefficients by 9 to 177 μV/K. In later tests with the DFT code on ScAs and WSi₂, whose bands overlap by over 1 eV, it had the right signs, and missed their small coefficients by up to 7 μV/K. In our tests on 18 doped crystals with gaps under 1 eV in r²SCAN, it missed 76 measured coefficients by 24 μV/K in the median, and nine in ten by under 100. Our checks add no k-points between the lines that a note describes, so a value can occasionally be off by several times what they show, above all where many bands cross near an edge, as in a supercell."}, "notes": ["Each mass is that of one parabolic band with as many electrons and the same conductivity or Seebeck coefficient. Those are of the electrons alone, and count the undoped crystal's own among them.", "The values without an axis are for grains of all orientations side by side. In so low a symmetry the axes are the conductivity's principal ones, which are found anew at each doping and temperature.", "While one sign of carrier conducts, the coefficient depends on how the relaxation time changes with energy, and not on its length. The second set of values has scattering in proportion to the density of states, which in doped crystals missed measurements by more, nearly always falling short, and sometimes had the wrong sign. Among undoped semimetals it had the measured sign in CoSi, NbP, NbAs, TaAs and ScAs, but on r²SCAN's bands not in Fe₂VAl.", "Doping only moves the Fermi level in the static crystal's bands, which is crude at 10²¹ per cm³. Phonon drag and polarons are left out, and whether the crystal can be so doped or so heated isn't calculated."], "caution": "Some of these results are doubtful; see the notes after them.", "values": {"net_doping_per_cm3": [1e+18, 1e+19, 1e+20, 1e+21], "seebeck_coefficient_microvolt_per_K": {"300 K": [-21, -33, -73, -23], "600 K": [-34, -41, -84, -44], "900 K": [-49, -53, -83, -63]}, "seebeck_coefficient_with_scattering_by_density_of_states_microvolt_per_K": {"300 K": [-52, -58, -54, -3], "600 K": [-65, -67, -72, -7], "900 K": [-70, -71, -73, -13]}, "seebeck_coefficient_by_axis_microvolt_per_K": {"best conducting": {"300 K": [16, 3, -77, -21], "600 K": [4, -4, -103, -40], "900 K": [-16, -21, -62, -70]}, "second": {"300 K": [-73, -80, -70, -25], "600 K": [-82, -87, -68, -48], "900 K": [-93, -95, -109, -57]}, "third": {"300 K": [-6, -15, -56, -24], "600 K": [-31, -35, -62, -42], "900 K": [-28, -32, -63, -55]}}, "conductivity_over_relaxation_time_1e18_per_ohm_m_s": {"300 K": [3.1, 3.2, 5.9, 38], "600 K": [5.4, 5.5, 7.2, 38], "900 K": [8.0, 8.1, 9.4, 37]}, "conductivity_over_relaxation_time_by_axis_1e18_per_ohm_m_s": {"best conducting": {"300 K": [4.9, 4.8, 8.8, 55], "600 K": [8.5, 8.5, 10, 54], "900 K": [12, 13, 14, 53]}, "second": {"300 K": [3.7, 3.9, 7.7, 54], "600 K": [6.7, 6.9, 10, 53], "900 K": [10, 10, 13, 52]}, "third": {"300 K": [0.69, 0.7, 1.1, 6.6], "600 K": [0.99, 1.0, 1.2, 6.1], "900 K": [1.3, 1.3, 1.5, 5.6]}}, "undoped_seebeck_coefficient_microvolt_per_K": {"300 K": -20, "600 K": -33, "900 K": -49}, "undoped_seebeck_coefficient_with_scattering_by_density_of_states_microvolt_per_K": {"300 K": -51, "600 K": -65, "900 K": -70}, "undoped_seebeck_coefficient_by_axis_microvolt_per_K": {"best conducting": {"300 K": 18, "600 K": 5, "900 K": -16}, "second": {"300 K": -72, "600 K": -82, "900 K": -93}, "third": {"300 K": -5, "600 K": -31, "900 K": -28}}, "undoped_conductivity_over_relaxation_time_1e18_per_ohm_m_s": {"300 K": 3.1, "600 K": 5.4, "900 K": 8.0}, "undoped_conductivity_over_relaxation_time_by_axis_1e18_per_ohm_m_s": {"best conducting": {"300 K": 4.9, "600 K": 8.5, "900 K": 12}, "second": {"300 K": 3.7, "600 K": 6.7, "900 K": 10}, "third": {"300 K": 0.69, "600 K": 0.99, "900 K": 1.3}}, "undoped_carriers_of_each_sign_per_cm3": {"300 K": 3.1e+19, "600 K": 6.2e+19, "900 K": 1.1e+20}, "fermi_level_above_the_conduction_band_bottom_eV": {"300 K": [0.04, 0.04, 0.11, 0.47], "600 K": [0.04, 0.05, 0.11, 0.46], "900 K": [0.06, 0.06, 0.11, 0.45]}, "conductivity_mass_in_electron_masses": {"300 K": [0.49, 0.49, 0.51, 0.73], "600 K": [0.52, 0.52, 0.54, 0.75], "900 K": [0.57, 0.57, 0.58, 0.77]}, "seebeck_mass_in_electron_masses": {"300 K": [0.67, 0.66, 0.64, 0.76], "600 K": [0.63, 0.63, 0.62, 0.74], "900 K": [0.63, 0.63, 0.63, 0.72]}, "highest_power_factor_over_relaxation_time_1e10_W_per_m_K2_s": {"300 K": 3.2, "600 K": 8.0, "900 K": 16}, "doping_at_that_power_factor_per_cm3": {"300 K": 1e+20, "600 K": 3e+20, "900 K": 6e+20}, "seebeck_coefficient_at_that_power_factor_microvolt_per_K": {"300 K": -69, "600 K": -77, "900 K": -79}, "overlap_of_these_bands_eV": 0.07}, "structure": {"cell": {"a": 7.57, "b": 3.976, "c": 9.378, "beta": 105.2}, "sites": [["La", "2e", 0.2262, 0.25, 0.2886], ["Pd", "2e", 0.0987, 0.25, 0.5985], ["Sc", "2e", 0.6908, 0.25, 0.1728], ["Se", "2e", 0.0747, 0.25, 0.8612], ["Se", "2e", 0.5723, 0.25, 0.8643], ["Se", "2e", 0.7027, 0.25, 0.4601]], "relaxed_in": "r²SCAN", "starting_structure": "a calculated one from the Alexandria database"}, "ground_state": {"method": "r²SCAN", "program": "dft", "energy_above_hull_meV_per_atom": 40, "magnetic_order": "none"}, "notes_on_the_results": {"notes": ["The undoped crystal's own electrons and holes change the coefficient by 10 μV/K or more up to 10²⁰ per cm³ at 300 K, up to 10²⁰ at 600 K and up to 10²⁰ at 900 K, and the second set's often at heavier doping and lower temperature too. Those values hang on the overlap, and on giving electrons and holes the same relaxation time. r²SCAN can close a real gap. HSE06 gives these bands a gap of 0.21 eV.", "The bands have an overlap of 0.07 eV, against an overlap of 0.06 eV without spin–orbit coupling. A narrow gap or an overlap can change much with the method, and these results with it. r²SCAN puts empty f bands too low and filled ones too high, so these results would be unreliable if the narrow f bands of La lay near a band edge, which this calculation doesn't tell.", "Within 0.3 eV of their bottom, the conduction bands have minima at the zone-boundary point k = (0, 0, 0.5) (one valley). Here k is in the reciprocal axes of the conventional cell. Valleys with a barrier of under 15 meV between them count as one. Where two bands cross, the interpolation can make the crossing look like a valley.", "The sums count the calculated bands' states within 1.2 eV of the band edges, with BoltzTraP2's limit on the Fermi function's argument (fd._FD_XMAX) set to 60. For the second set, our script finds the mean squared velocity at each energy in bins of 0.005 meV, on up to eight randomly shifted k-meshes.", "BoltzTraP2 interpolated the bands from 805 k-points that symmetry leaves distinct, and misses further points near the edges by about 1 meV. The crystal's lattice planes lie up to 9.0 Å apart, so each k-point near a band edge was put on a line of 16 across the zone, at right angles to those planes. As a check, the sums were repeated with lines of half as many, and with a Fourier series that is smoother from one line to the next, and on a coarser mesh of the interpolated bands, each time with other random shifts. That changes the given tables of Seebeck coefficients and conductivities by 1% or less, with a coefficient's size taken as at least 86 μV/K and at most 500.", "If the real crystal has a gap, even HSE06 may leave it too narrow or closed, since the structure was relaxed without one, which can move the bonds that set it.", "The undoped values hang on the overlap, and the coefficient above all on the assumption that electrons and holes have the same relaxation time.", "The highest power factor is sought among the dopings of 10¹⁷ to 10²¹ per cm³ that give the coefficient the carriers' own sign, and leave the Fermi level within 0.5 eV of the overlap. At 300, 600 and 900 K its coefficient is under 100 μV/K in size, so the carriers' own conduction of heat would leave a poor thermoelectric.", "The remaining notes are on the crystal's structure and ground state.", "The ground state's bands, in r²SCAN, touch or overlap only slightly, and that functional can close a real gap."]}, "run_times": {"this_property": ["r²SCAN+SOC single point with band energies, 3 runs (12 atoms, 192 k-points): from 48 s (bands at 44 k-points) to 81 s (bands at 146 k-points) on 16 vCPUs (AMD EPYC), summing to 3.1 min.", "r²SCAN+SOC single point with band energies, 3 runs (12 atoms, 192 k-points, bands at 188 k-points): 1.8 to 4.1 min each on 16 vCPUs (Intel Xeon), summing to 9.2 min.", "BoltzTraP2, band interpolation and Boltzmann transport, 4 runs (12 atoms, 7 bands): from 9 s (410 irreducible k-points) to 25 s (805 irreducible k-points) on 4 vCPUs (Intel Xeon), summing to 64 s.", "BoltzTraP2, band interpolation and search for valleys (12 atoms, 7 bands, 247 irreducible k-points): 4 s on 4 vCPUs (Intel Xeon).", "Together these used 3.4 vCPU-hours."]}}